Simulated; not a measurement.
{"formula": "NaTlThCl6", "space_group": "P-31c", "property": "refractive index and optical absorption", "method": {"name": "r²SCAN+rVV10 by independent particles, moved to HSE06's gap, without excitons, local fields, phonons or spin–orbit coupling", "program": "dft", "known_error": "In our tests on 54 crystals with direct gaps over 1.2 eV, it missed the refractive index measured below the gap by 3% on average, while Abbe numbers were about a quarter too high, and absorption near the edge was often only half the measured."}, "notes": ["If p, d or f levels of Tl form a band edge, spin–orbit coupling mixes them, which can brighten a weak or forbidden transition, though not one that parity forbids, and can shrink the spread between polarisations.", "The onsets share the error of HSE06's gap. In our tests on ten halides of Tl or Pb, HSE06 without spin–orbit coupling missed the measured gap by 0.3 eV on average, either way.", "In our tests on five halides of Tl or Pb, HSE06's gap with the coupling was 0.4 to 1.0 eV narrower than the measured one.", "The remaining notes are on the crystal's structure and ground state.", "Without spin–orbit coupling, the gap in r²SCAN+rVV10 of a halide of Tl or Pb is typically about 10% too narrow.", "With spin–orbit coupling a gap in r²SCAN+rVV10 is usually too narrow, so it needn't be nearer the real one than the gap without."], "caution": "Some of these results are doubtful; see the notes after them.", "structure": {"cell": {"a": 7.153, "c": 13.025}, "sites": [["Na", "2c", "1/3", "2/3", 0.25], ["Tl", "2b", 0, 0, 0], ["Th", "2d", "2/3", "1/3", 0.25], ["Cl", "12i", 0.0088, 0.3746, 0.6322]], "relaxed_in": "r²SCAN+rVV10", "starting_structure": "a calculated one from the Alexandria database"}, "values": {"refractive_index_at_long_wavelengths": 1.73, "electronic_permittivity": 2.99, "refractive_index_at_589_nm": 1.76, "refractive_index_at_589_nm_by_polarisation": {"across c": 1.76, "along c": 1.75}, "birefringence_at_long_wavelengths": 0.009, "birefringence_at_589_nm": 0.008, "abbe_number": 35, "onset_of_direct_absorption_at_1_per_μm_eV": 5.62, "onset_above_band_gap_eV": 0.39, "onset_of_direct_absorption_at_10_per_μm_eV": 5.91, "direct_absorption_at_589_nm_per_μm": 0, "efficiency_of_an_ideal_solar_cell_0.5_μm_thick_by_direct_absorption_percent": 0.0}, "ground_state": {"method": "r²SCAN+rVV10", "program": "dft", "energy_above_hull_meV_per_atom": 58, "magnetic_order": "none"}, "notes_on_the_results": {"notes": ["Every transition is moved up by 1.14 eV, which makes the least direct gap 5.43 eV, as in HSE06. The band gap in HSE06 is 5.23 eV, and without phonons nothing is absorbed between the two.", "The transition across r²SCAN+rVV10's least direct gap, at Γ, is forbidden or nearly so: its Kane energy 2|p|²/m is under 0.01 eV. The first transition at that point whose mean Kane energy is 1 eV or more lies 0.67 eV higher.", "Some polarisation reaches 1 per μm at 5.57 eV, and at 5.76 eV all of them do, a spread of 0.19 eV. By axis, it is first reached at 5.76 eV across c and 5.57 eV along c.", "Up to 12 eV, the mean ε₂, smoothed by 0.1 eV, has peaks of 6.0 at 7.7 eV and 3.8 at 11.0 eV.", "Spin–orbit coupling, which is left out, narrows the least direct gap by 0.39 eV, and may move the onsets by as much."]}, "run_times": {"this_property": ["HSE06 single point with band energies (18 atoms, 12 k-points, bands at 3 k-points): 29 s on 16 vCPUs (Intel Xeon).", "r²SCAN+rVV10 single point with independent-particle optics (18 atoms, 48 k-points, 200 bands, k·p interpolation between the k-points): 2.4 min on 4 vCPUs (Intel Xeon).", "r²SCAN+rVV10 single point with independent-particle optics (18 atoms, 48 k-points, 1 k-point for the optics, 72 empty bands): 55 s on 4 vCPUs (Intel Xeon).", "Together these used 21 vCPU-minutes."]}}